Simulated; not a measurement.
{"formula": "AgCoIrF6", "space_group": "P-31c", "property": "band gap", "method": {"name": "HSE06, without phonons or spin–orbit coupling, but for the values that name the coupling", "program": "dft", "known_error": "In our tests on 44 magnetic insulators of 3d metals, HSE06 missed the measured gap, mostly an edge of absorption, by 0.7 eV on average, and was usually too wide."}, "notes": ["Excitations within a partly filled d shell can absorb light far below this gap.", "That is with the moments along c, and is only an estimate, since a magnet's band edges may be other states in the two methods.", "The remaining notes are on the crystal's structure and ground state.", "r²SCAN+U can choose the wrong magnetic order, or give one to a crystal that really has none."], "caution": "The crystal's structure or ground state is in some doubt; see the notes after the results.", "values": {"band_gap_eV": 3.82, "gap_type": "direct", "valence_top_at": "Γ", "conduction_bottom_at": "Γ", "least_direct_gap_eV": 3.82, "band_gap_with_spin_orbit_eV": 3.5, "sizes_of_the_largest_moments_within_atomic_spheres_μB": {"Co": 2.66}}, "structure": {"cell": {"a": 5.429, "c": 10.118}, "sites": [["Ag", "2b", 0, 0, 0], ["Co", "2c", "1/3", "2/3", 0.25], ["Ir", "2d", "2/3", "1/3", 0.25], ["F", "12i", 0.005, 0.3572, 0.6478]], "relaxed_in": "r²SCAN+U (U = 2.3 eV on Co)", "starting_structure": "a calculated one from the Alexandria database"}, "ground_state": {"method": "r²SCAN+U", "program": "dft", "energy_above_hull_meV_per_atom": 53, "band_gap_eV": 2.3, "band_gap_with_spin_orbit_eV": 1.98, "magnetic_order": "antiferromagnetic", "kind_of_order_is_decided_in_this_method": false}, "notes_on_the_results": {"notes": ["The gap with spin–orbit coupling is HSE06's, less the 0.32 eV that the coupling takes from the gap in r²SCAN+U on this structure.", "The remaining notes are on the crystal's structure and ground state.", "The magnetic order is undecided, since the lowest states are too close to rank with confidence.", "The gap depends on the order: in r²SCAN+U and on the same k-points, another state, with a net moment of 3.0 μB per formula unit, has a gap that is 0.07 eV narrower."]}, "run_times": {"this_property": ["HSE06 single point with band energies (18 atoms, 32 k-points, bands at 1 k-point, spin-polarised): 54 s on 16 vCPUs (AMD EPYC)."]}}